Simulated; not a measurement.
{"formula": "RhO2", "space_group": "Pa-3", "property": "band gap", "method": {"name": "HSE06, without phonons or spin–orbit coupling", "program": "dft", "known_error": "In our tests HSE06 and r²SCAN disagreed on which magnets are half-metals, as on Co₂MnSi and Co₂FeSi, and we have no test of one spin's gap against measurement."}, "notes": ["HSE06 exaggerates a metal's splitting of the spins, and can make a half-metal of one that really has no such gap, or no moments.", "The calculation keeps the crystal's symmetry, so it could miss a gap that needs orbitals or charges to order, or atoms to pair.", "Spin–orbit coupling, which is left out, can open a gap in a partly filled 4d or 5d shell.", "An atomic sphere holds only a third to three quarters of a 4d or 5d ion's spin.", "The remaining notes are on the crystal's structure and ground state.", "Without a U, r²SCAN can turn an insulating oxide or halide with moments into a metal.", "r²SCAN can give a metal moments that are too large, or that the real one lacks, and can choose the wrong order."], "caution": "The crystal's structure or ground state is in some doubt; see the notes after the results.", "structure": {"cell": {"a": 4.843}, "sites": [["Rh", "4a", 0, 0, 0], ["O", "8c", 0.3527, 0.3527, 0.3527]], "relaxed_in": "r²SCAN", "starting_structure": "a calculated one from the Open Quantum Materials Database"}, "values": {"band_gap_eV": 0.0, "gap_of_one_spin_eV": 2.3, "sizes_of_the_largest_moments_within_atomic_spheres_μB": {"Rh": 0.38, "O": 0.27}}, "ground_state": {"method": "r²SCAN", "program": "dft", "energy_above_hull_meV_per_atom": 56, "band_gap_eV": 0.0, "magnetic_order": "ferromagnetic"}, "notes_on_the_results": {"notes": ["It is a half-metal in HSE06: the majority spin has a gap of 2.30 eV, with the Fermi level about 0.6 eV above the gap's lower edge.", "In r²SCAN it isn't a half-metal.", "The remaining notes are on the crystal's structure and ground state.", "The crystal lies 56 meV per atom above another structure of this formula, a measured one (COD 1538934) in space group P4_2/mnm.", "The ground state leaves out spin–orbit coupling, which is strong on Rh, and can change or remove the moments, and with them the order and any gap."]}, "run_times": {"this_property": ["HSE06 single point with band energies (12 atoms, 128 k-points, bands at 4 k-points, spin-polarised): 1.7 min on 16 vCPUs (AMD EPYC).", "PBEsol+U single point (12 atoms, 3×3×3 k-mesh, spin-polarised): 6 s on 4 vCPUs (AMD EPYC).", "HSE06 single point (12 atoms, 128 k-points, spin-polarised): 25 s on 16 vCPUs (AMD EPYC).", "Together these used 35 vCPU-minutes."]}}